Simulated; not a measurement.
{"formula": "Na3VO4·3H2O", "space_group": "R3", "property": "point defect", "of": {"defect": "O vacancy", "site": ["O", "3a", 0, 0, 0.8089]}, "method": {"name": "r²SCAN supercell at one k-point, searched from several starting structures in PBEsol, corrected for its size, and set against HSE06's band edges", "program": "VASP 6.6.1, with our DFT code for the band edges and the permittivity, and pydefect 0.10.1 for the correction", "known_error": "Seven anion vacancies' levels were 0.6 eV from measured ones on average; formation energies were 0.5 eV off for Schottky and Frenkel pairs, nearly all in halides, and a like calculation of neutral oxygen vacancies was 0.8 eV off."}, "notes": ["The remaining notes are on the crystal's structure and ground state.", "In a chromate or an alkali metal's vanadate, the gap in r²SCAN can be too wide, as four were by 15 to 23% in our tests."], "caution": "Some of these results are doubtful; see the notes after them.", "values": {"host_band_gap_eV": 5.71, "stable_charges": [2, 1, 0], "further_charges_may_be_stable": true, "transition_levels": [{"charges": "+2/+1", "above_valence_band_eV": 3.51, "below_conduction_band_eV": 2.19}, {"charges": "+1/0", "above_valence_band_eV": 3.67, "below_conduction_band_eV": 2.04}], "formation_energy_with_fermi_level_at_valence_band_top_eV": {"+2": -3.5, "+1": 0.01, "0": 3.68}, "formation_energy_with_fermi_level_in_mid_gap_eV": 2.21, "growth_for_these_energies": {"favours_the_defect": "most", "chemical_potentials_from_elements_at_0_K_eV": {"O": -1.83}, "in_equilibrium_with": ["H₂ gas at 1000 K and 1 bar", "solid Na₃VO₄ from the Materials Project"]}, "opposite_growth": {"chemical_potentials_from_elements_at_0_K_eV": {"O": -1.1}, "in_equilibrium_with": ["O₂ gas at 1000 K and 1 bar"], "adds_to_formation_energy_eV": 0.73}, "unpaired_electrons": {"+2": 0, "+1": 1, "0": 0}}, "structure": {"cell": {"a": 8.438, "c": 7.711}, "sites": [["Na", "9b", 0.0188, 0.2317, 0], ["V", "3a", 0, 0, 0.5888], ["O", "3a", 0, 0, 0.8089], ["O", "9b", 0.0831, 0.2171, 0.5048], ["O", "9b", 0.1243, 0.6891, 0.8624], ["H", "9b", 0.0145, 0.6748, 0.1863], ["H", "9b", 0.0371, 0.8336, 0.3049]], "relaxed_in": "r²SCAN", "starting_structure": "a calculated one from the Materials Project"}, "ground_state": {"method": "r²SCAN", "program": "our DFT code", "energy_above_hull_meV_per_atom": 0, "magnetic_order": "none"}, "notes_on_the_results": {"notes": ["Charges from +2 to 0 were calculated, in a supercell of 102 atoms whose images lie 10.1 Å apart. There, at one mean-value k-point, away from Γ, VASP relaxed about 14 defect structures with PBEsol, and then, with r²SCAN, the best at each charge that the defect held. A relaxation stops, often at its first step in the second functional, once it is predicted to gain under 4 meV more in the first or 8 meV in the second, and that gain is counted. One that runs out of steps may have up to 50 meV left. The size correction (after Kumagai and Oba) uses a static permittivity of 6.6 to 6.9 by axis. Of the two sites on which it settled, it is on the one that is lowest at a charge of +2, by 0.16 eV in PBEsol. Its other charges were started only there, and on another site its levels may differ.", "Aligned by the mean electrostatic potential, HSE06's valence-band top lies 0.72 eV below r²SCAN's, and its conduction-band bottom 0.59 eV above r²SCAN's, whose gap is 4.40 eV with the supercell's settings. Unless it is said below, a deep level stays put while those edges move, so its depth changes by that edge's shift.", "At a charge of +2, one O atom nearby moves 2.7 Å, into the empty site (so that the vacancy is then on that atom's site), and then has 1 H at 1.02 Å. At a charge of +1, with one unpaired electron and 85% of the atoms' spin on one V, its nearest V (at first 1.70 Å away) moves about 0.2 Å outwards. At a charge of 0, its nearest V (at first 1.70 Å away) moves about 0.3 Å outwards.", "At a charge of +1 the defect can capture a hole from the valence-band top, which frees 3.51 eV. Its luminescence isn't settled, since the defect has no clear centre, which the size correction needs for a change of charge with the atoms held, so these numbers are only for information. The atoms then move, and give 3.41 eV to phonons, so the emission peaks at 0.10 eV. Of that relaxation, 0.56 eV is the correction for the cell's size, mostly for the ions' polarisation beyond it. The motion and its forces are only those within the cell. By the forces that set off that motion, the phonons' mean energy is 47 meV, and so the Huang–Rhys factor is 73. That makes the band 0.94 eV wide at half its height in the cold, and 1.11 eV at 300 K. The two states' parabolas cross 0.00 eV up, which is the classical barrier to capture without light. Any error in HSE06's gap passes into these energies. The atoms' path between the two charges isn't known, so the phonons' energy, the Huang–Rhys factor and the barrier can't be trusted. By these energies so much of what the capture frees goes to phonons that it would hardly give light, so its peak and width are only for information. The hole is taken from its band's edge, though by this method it first traps itself in this crystal, by 0.82 eV, which would lower the zero-phonon line by as much. In our tests in GaN, this method's emission peaks were 0.15 to 0.9 eV too low.", "At a charge of +2 at least one starting structure didn't settle, or rearranged the whole cell, and is left out. It didn't settle on every site, so a lower one may have been missed. No run was made at a negative charge, since the search stops where PBEsol shows no level of the defect's own for more electrons, so such a state isn't ruled out.", "Where this defect's charge is +2, an atom has left its site, or a carrier lies some way off, so the defect has no clear centre. The size correction's point charge is then put at whichever of several places, among the defect's parts, makes the correction largest. One point charge describes so extended a defect only roughly, so that energy and its levels are less sure.", "H₂ and O₂ are taken as no richer than at 1000 K and 1 bar, and all else is at 0 K. With the Fermi level less than 1.75 eV above the valence-band top its energy is below zero, so it would form until it had pushed the Fermi level back.", "The charge +1 is stable by only 0.08 eV, which is within this method's error, so it may not be stable at all. At a charge of +2 the vacancy has moved from the site that is named to a neighbouring one, which may be of another kind. Only the nearest neighbours are listed, so longer bonds may be left out. In such a compound of V, HSE06's gap may be too wide as well as too narrow, and the levels' depths err with it. The edges' error also passes into the formation energies of charged states, and of those with a shallow or localised carrier.", "At +2 the search also started with the cation that has lost its O bonded to another anion nearby. The sites were compared without such starts, which only the reported one had. Where that left a charge with several likely forms, r²SCAN relaxed each, and chose among them. A lower form that none of the starts leads to isn't ruled out."]}, "run_times": {"this_property": ["Our DFT code, r²SCAN single point (17 atoms, 4×4×4 k-mesh): 8 s on 4 vCPUs (Intel Xeon).", "Our DFT code, HSE06 single point with band energies (17 atoms, 54 k-points, bands at 3 k-points): 36 s on 16 vCPUs (Intel Xeon).", "Our DFT code, r²SCAN single point with band energies (17 atoms, 128 k-points, bands at 4 k-points): 10 s on 4 vCPUs (Intel Xeon).", "Our DFT code, r²SCAN DFPT Γ-point phonons, permittivity and Born charges with their ground state (17 atoms, 4×4×4 k-mesh, further k-points of its own for the field's response): 22 s on 16 vCPUs (AMD EPYC).", "pydefect, finite-size charge corrections, 21 runs: 2 to 4 s each on 4 vCPUs, summing to 58 s.", "Its runs, timed or not, include those on the perfect crystal, and any on an element, but not those behind its hull of competing phases."]}}